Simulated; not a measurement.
{"formula": "Mn2(HPO3)F2", "space_group": "Pnma", "property": "phonon spectrum", "method": {"name": "harmonic phonons by finite displacements in r²SCAN+U", "program": "The DFT code for the forces and phonopy 4.13 for the interpolation, with our own scripts for the force constants and sums", "known_error": "In our tests of r²SCAN on magnetic insulators, mostly with a U, the highest optical frequency at Γ, without any longitudinal shift, was typically 1% from the measured one and at worst 35% (17 crystals), and the entropy, which lacks the spins' part, up to 22% too low (4)."}, "notes": ["The force constants are from frozen waves at 8 distinct wavevectors, on a superlattice that is at least 11 Å across.", "The LO–TO splitting is from Born charges and ε∞ found by perturbation theory with PBEsol+U, on the crystal as relaxed in PBEsol+U, with a U of 3.9 eV on Mn, so the longitudinal modes and the highest frequency are less sure than the rest.", "The optical frequencies at Γ are without the shift of the longitudinal modes.", "The sums over the modes are given whether or not the crystal survives to each temperature, and leave out anharmonicity, thermal expansion and the spins' part.", "An instability between the calculated wavevectors could be missed, as could a weak one to a uniform strain.", "The Debye temperature is that of a Debye spectrum with the same mean frequency, and can lie far from the usual one, which rests on the sound waves.", "The dispersion's lines are in the reciprocal axes of the conventional cell, and run from Γ up to the wave that doubles the primitive cell. A point with * is interpolated, which is least sure for the lowest branches, and can make a real mode imaginary. At ζ = 0 the longitudinal modes have their shift for that direction. Only the lowest and the highest modes are listed, and … stands for the rest.", "Wavevectors q are in the reciprocal axes of the conventional cell.", "The remaining notes are on the crystal's structure and ground state.", "In our tests on oxides of divalent Mn or Ni, the gap in r²SCAN with a U was mostly too narrow, by up to 1.8 eV.", "r²SCAN+U can choose the wrong magnetic order, or give one to a crystal that really has none."], "values": {"has_imaginary_modes": false, "highest_frequency_cm-1": 2547, "optical_frequencies_at_gamma_cm-1": [72, 81, 99, 113, 118, 118, 120, 122, 123, 127, 129, 133, 133, 136, 139, 143, 144, 144, 152, 153, 157, 160, 168, 168, 173, 174, 174, 186, 188, 192, 204, 209, 210, 218, 223, 229, 230, 233, 239, 244, 251, 255, 255, 260, 263, 263, 271, 277, 279, 281, 287, 295, 298, 302, 304, 311, 312, 319, 320, 321, 324, 357, 365, 370, 381, 390, 392, 409, 417, 458, 463, 465, 467, 509, 513, 513, 523, 571, 580, 580, 583, 969, 971, 973, 973, 1007, 1007, 1009, 1009, 1019, 1024, 1024, 1027, 1031, 1041, 1051, 1053, 1056, 1088, 1099, 1145, 2546, 2546, 2546, 2546], "highest_longitudinal_frequency_at_gamma_cm-1": 2547, "frequencies_at_zone_boundary_cm-1": {"q = (0, 1/2, 0)": [48, 48, 50, 50, 96, 96, 104, 104, 121, 121, 126, 126, 130, 130, 131, 131, 134, 134, 138, 138, 143, 143, 164, 164, 167, 167, 178, 178, 180, 180, 191, 191, 202, 202, 202, 202, 214, 214, 229, 229, 231, 231, 242, 242, 259, 259, 264, 264, 273, 273, 285, 285, 287, 287, 300, 300, 309, 309, 313, 313, 320, 320, 327, 327, 370, 370, 383, 383, 391, 391, 414, 414, 463, 463, 464, 464, 511, 511, 523, 523, 576, 576, 582, 582, 971, 971, 972, 972, 1007, 1007, 1009, 1009, 1024, 1024, 1025, 1025, 1036, 1036, 1050, 1050, 1095, 1095, 1141, 1141, 2546, 2546, 2546, 2546], "q = (1/2, 0, 0)": [63, 63, 64, 64, 98, 98, 100, 100, 106, 106, 110, 110, 137, 137, 143, 143, 147, 147, 147, 147, 153, 153, 163, 163, 164, 164, 180, 180, 184, 184, 195, 195, 203, 203, 213, 213, 221, 221, 223, 223, 228, 228, 240, 240, 242, 242, 250, 250, 257, 257, 274, 274, 294, 294, 299, 299, 302, 302, 320, 320, 330, 330, 334, 334, 365, 365, 365, 365, 406, 406, 420, 420, 458, 458, 471, 471, 511, 511, 519, 519, 577, 577, 588, 588, 970, 970, 973, 973, 1008, 1008, 1009, 1009, 1022, 1022, 1025, 1025, 1049, 1049, 1054, 1054, 1091, 1091, 1118, 1118, 2546, 2546, 2546, 2546], "q = (0, 1/2, 1/2)": [74, 74, 83, 83, 90, 90, 97, 97, 113, 113, 122, 122, 125, 125, 125, 125, 135, 135, 150, 150, 151, 151, 155, 155, 167, 167, 170, 170, 174, 174, 185, 185, 195, 195, 206, 206, 208, 208, 240, 240, 246, 246, 254, 254, 257, 257, 260, 260, 264, 264, 266, 266, 281, 281, 287, 287, 313, 313, 321, 321, 330, 330, 335, 335, 363, 363, 372, 372, 405, 405, 410, 410, 465, 465, 465, 465, 510, 510, 517, 517, 583, 583, 595, 595, 977, 977, 979, 979, 1004, 1004, 1012, 1012, 1023, 1023, 1026, 1026, 1042, 1042, 1042, 1042, 1089, 1089, 1093, 1093, 2546, 2546, 2547, 2547], "q = (1/2, 1/2, 0)": [77, 77, 77, 77, 85, 85, 85, 85, 118, 118, 118, 118, 131, 131, 131, 131, 152, 152, 152, 152, 158, 158, 158, 158, 170, 170, 170, 170, 193, 193, 193, 193, 204, 204, 204, 204, 224, 224, 224, 224, 228, 228, 228, 228, 251, 251, 251, 251, 264, 264, 264, 264, 293, 293, 293, 293, 315, 315, 315, 315, 331, 331, 331, 331, 365, 365, 365, 365, 412, 412, 412, 412, 464, 464, 464, 464, 516, 516, 516, 516, 582, 582, 582, 582, 971, 971, 971, 971, 1008, 1008, 1008, 1008, 1024, 1024, 1024, 1024, 1048, 1048, 1048, 1048, 1110, 1110, 1110, 1110, 2546, 2546, 2546, 2546], "q = (0, 0, 1/2)": [78, 78, 80, 80, 88, 88, 104, 104, 109, 109, 109, 109, 127, 127, 131, 131, 134, 134, 139, 139, 143, 143, 157, 157, 171, 171, 171, 171, 174, 174, 191, 191, 203, 203, 208, 208, 210, 210, 231, 231, 241, 241, 247, 247, 252, 252, 264, 264, 266, 266, 280, 280, 280, 280, 299, 299, 307, 307, 320, 320, 327, 327, 330, 330, 366, 366, 375, 375, 405, 405, 409, 409, 465, 465, 465, 465, 509, 509, 518, 518, 580, 580, 599, 599, 976, 976, 981, 981, 1004, 1004, 1012, 1012, 1021, 1021, 1026, 1026, 1038, 1038, 1054, 1054, 1062, 1062, 1108, 1108, 2546, 2546, 2547, 2547], "q = (1/2, 1/2, 1/2)": [81, 81, 81, 81, 95, 95, 95, 95, 117, 117, 117, 117, 133, 133, 133, 133, 140, 140, 140, 140, 157, 157, 157, 157, 167, 167, 167, 167, 189, 189, 189, 189, 204, 204, 204, 204, 221, 221, 221, 221, 241, 241, 241, 241, 255, 255, 255, 255, 274, 274, 274, 274, 279, 279, 279, 279, 316, 316, 316, 316, 330, 330, 330, 330, 361, 361, 361, 361, 418, 418, 418, 418, 464, 464, 464, 464, 514, 514, 514, 514, 586, 586, 586, 586, 975, 975, 975, 975, 1008, 1008, 1008, 1008, 1024, 1024, 1024, 1024, 1044, 1044, 1044, 1044, 1092, 1092, 1092, 1092, 2546, 2546, 2546, 2546], "q = (1/2, 0, 1/2)": [84, 84, 86, 86, 88, 88, 100, 100, 108, 108, 120, 120, 123, 123, 124, 124, 143, 143, 143, 143, 155, 155, 161, 161, 170, 170, 171, 171, 185, 185, 189, 189, 202, 202, 205, 205, 223, 223, 232, 232, 234, 234, 236, 236, 248, 248, 265, 265, 267, 267, 270, 270, 277, 277, 298, 298, 311, 311, 316, 316, 319, 319, 338, 338, 348, 348, 378, 378, 414, 414, 418, 418, 464, 464, 466, 466, 511, 511, 516, 516, 582, 582, 591, 591, 973, 973, 978, 978, 1008, 1008, 1009, 1009, 1022, 1022, 1025, 1025, 1044, 1044, 1054, 1054, 1065, 1065, 1106, 1106, 2546, 2546, 2546, 2546]}, "dispersion_cm-1": {"(ζ, 0, 0)": {"ζ = 0": [0, 0, 0, 72, 81, 99, 113, 118, 120, 121, 122, 123, 127, 129, 133, 133, 136, 139, "…", 1089, 1099, 1145, 2546, 2546, 2546, 2546], "ζ = 1/4*": [32, 35, 58, 73, 90, 97, 98, 102, 112, 113, 118, 122, 134, 135, 136, "…", 1104, 1136, 2546, 2546, 2546, 2546], "ζ = 1/2": [63, 63, 64, 64, 98, 98, 100, 100, 106, 106, 110, 110, 137, 137, 143, 143, 147, 147, 147, 147, 153, 153, 163, 163, 164, 164, 180, 180, 184, 184, "…", 1054, 1054, 1091, 1091, 1118, 1118, 2546, 2546, 2546, 2546]}, "(0, ζ, 0)": {"ζ = 0": [0, 0, 0, 72, 82, 99, 113, 118, 118, 120, 122, 123, 127, 129, 133, 133, 136, 139, "…", 1099, 1132, 1145, 2546, 2546, 2546, 2546], "ζ = 1/4*": [24, 26, 52, 65, 72, 100, 112, 117, 118, 122, 123, 124, 125, 126, 131, "…", 1135, 1144, 2546, 2546, 2546, 2546], "ζ = 1/2": [48, 48, 50, 50, 96, 96, 104, 104, 121, 121, 126, 126, 130, 130, 131, 131, 134, 134, 138, 138, 143, 143, 164, 164, 167, 167, 178, 178, 180, 180, "…", 1050, 1050, 1095, 1095, 1141, 1141, 2546, 2546, 2546, 2546]}, "(0, 0, ζ)": {"ζ = 0": [0, 0, 0, 72, 81, 101, 113, 118, 118, 120, 122, 123, 127, 129, 133, 133, 136, 139, "…", 1099, 1145, 2546, 2546, 2546, 2547], "ζ = 1/4*": [42, 43, 61, 84, 90, 97, 105, 109, 113, 113, 116, 120, 120, 124, 125, "…", 1129, 2546, 2546, 2546, 2547], "ζ = 1/2": [78, 78, 80, 80, 88, 88, 104, 104, 109, 109, 109, 109, 127, 127, 131, 131, 133, 133, 139, 139, 143, 143, 157, 157, 171, 171, 171, 171, 174, 174, "…", 1054, 1054, 1062, 1062, 1108, 1108, 2546, 2546, 2547, 2547]}}, "density_of_states": {"bin_width_cm-1": 200, "percent_of_modes": [31, 33, 14, 0, 4, 15, 0, 0, 0, 0, 0, 0, 4]}, "mean_frequency_cm-1": 490, "mean_frequency_by_element_cm-1": {"Mn": 193, "H": 1462, "P": 583, "O": 485, "F": 261}, "debye_temperature_of_the_mean_frequency_K": 940, "widest_gap_cm-1": 1401, "branch_groups": [{"branches": 72, "range_cm-1": [0, 420], "kinetic_energy_percent": {"Mn": 33, "F": 33, "O": 26}}, {"branches": 4, "range_cm-1": [458, 471], "kinetic_energy_percent": {"O": 79, "P": 14}}, {"branches": 4, "range_cm-1": [509, 523], "kinetic_energy_percent": {"O": 84}}, {"branches": 4, "range_cm-1": [571, 609], "kinetic_energy_percent": {"O": 63, "P": 34}}, {"branches": 4, "range_cm-1": [969, 986], "kinetic_energy_percent": {"O": 83, "P": 15}}, {"branches": 4, "range_cm-1": [1004, 1012], "kinetic_energy_percent": {"H": 89}}, {"branches": 12, "range_cm-1": [1019, 1145], "kinetic_energy_percent": {"O": 41, "H": 31, "P": 28}}, {"branches": 4, "range_cm-1": [2546, 2547], "kinetic_energy_percent": {"H": 97}}], "zero_point_energy_meV_per_atom": 91.1, "vibrational_free_energy_meV_per_atom": {"50 K": 91, "100 K": 89, "200 K": 80, "298 K": 63, "600 K": -20, "1000 K": -183}, "vibrational_entropy_J_per_K_mol_atoms": {"50 K": 1.2, "100 K": 5.0, "200 K": 12.9, "298 K": 19.3, "600 K": 33.1, "1000 K": 44.5}, "isochoric_heat_capacity_J_per_K_mol_atoms": {"50 K": 3.0, "100 K": 8.3, "200 K": 14.4, "298 K": 17.4, "600 K": 21.5, "1000 K": 23.3}, "isochoric_specific_heat_at_298_K_J_per_g_K": 0.689, "mean_on_site_force_constant_N_per_m": {"Mn": 147, "H": 162, "P": 965, "O": 328, "F": 90}, "rms_displacement_along_one_axis_at_298_K_Å": {"Mn": 0.09, "H": 0.159, "P": 0.083, "O": 0.104, "F": 0.113}, "rms_displacement_along_one_axis_at_0_K_Å": {"Mn": 0.045, "H": 0.13, "P": 0.045, "O": 0.061, "F": 0.065}, "rms_displacement_by_axis_at_298_K_Å": {"Mn": {"a": 0.086, "b": 0.091, "c": 0.092}, "H": {"a": 0.171, "b": 0.169, "c": 0.136}, "P": {"a": 0.088, "b": 0.072, "c": 0.089}, "O": {"a": 0.11, "b": 0.085, "c": 0.115}, "F": {"a": 0.09, "b": 0.135, "c": 0.108}}}, "structure": {"cell": {"a": 7.586, "b": 10.234, "c": 5.53}, "sites": [["Mn", "8d", 0.0978, 0.0616, 0.2508], ["H", "4c", 0.2632, 0.25, 0.6865], ["P", "4c", 0.3356, 0.25, 0.9179], ["O", "4c", 0.1819, 0.25, 0.1012], ["O", "8d", 0.0518, 0.6265, 0.4419], ["F", "8d", 0.1547, 0.5453, 0.9277]], "relaxed_in": "r²SCAN+U (U = 1.7 eV on Mn)", "starting_structure": "a measured one from the Crystallography Open Database"}, "ground_state": {"method": "r²SCAN+U", "program": "dft", "energy_above_hull_meV_per_atom": 0, "magnetic_order": "antiferromagnetic"}, "notes_on_the_results": {"notes": ["The zone's boundary is listed only where a wave doubles the cell. The softest mode there has 54% of its kinetic energy on Mn, 18% on O, 17% on F and 11% on P, and moves the atoms mostly along c.", "The forces are those of its calculated antiferromagnetic order at 0 K."]}, "run_times": {"this_property": ["r²SCAN+U single point, 133 runs (spin-polarised): from 21 s (36 atoms, 32 k-points) to 1.7 min (72 atoms, 16 k-points) on 16 vCPUs, summing to 1.9 h.", "PBEsol+U single point (36 atoms, 24 k-points, spin-polarised): 29 s on 4 vCPUs (AMD EPYC).", "PBEsol+U single point (36 atoms, 96 k-points, spin-polarised): 23 s on 16 vCPUs (AMD EPYC).", "PBEsol+U relaxation (36 atoms, 24 k-points, spin-polarised, 6 steps): 23 s on 16 vCPUs (AMD EPYC).", "PBEsol+U single point with band energies, 2 runs (36 atoms, 96 k-points, spin-polarised): 35 s (bands at 40 k-points) and 50 s (bands at 74 k-points) on 16 vCPUs (AMD EPYC).", "PBEsol+U DFPT permittivity and Born charges with their ground state (36 atoms, 24 k-points, further k-points of its own for the field's response, spin-polarised): 78 s on 16 vCPUs (AMD EPYC).", "phonopy, phonon spectrum and thermal properties from given force constants (36 atoms): 7 s on 4 vCPUs (AMD EPYC).", "phonopy, phonon density of states from given force constants (36 atoms): 3 s on 4 vCPUs (AMD EPYC).", "phonopy, phonon dispersion from given force constants (36 atoms): 2 s on 4 vCPUs (AMD EPYC).", "Together these used 31 vCPU-hours."]}}